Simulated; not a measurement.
{"formula": "CsHoCdTe3", "space_group": "Cmcm", "property": "relaxed structure and formation energy", "method": {"name": "r²SCAN+rVV10", "program": "our DFT code", "known_error": "On compounds with a large volume per atom in our tests, it missed measured formation enthalpies by 0.06 eV per atom and volumes by 1.7% on average. Its competing phases and elements may have used one too. Put on one zero, their energies agreed within 0.13 meV per atom in nine of ten, but about one magnetic run in fifty ended in another state."}, "notes": ["A learned potential took the relaxation's first steps, and DFT finished it. No distortion of lower symmetry was looked for, except any that an order of spins or orbitals brings, so the crystal may be unstable against one.", "The values with spin–orbit coupling rest on a further run, with no atom moved. All the others leave it out. In our tests on six compounds, our DFT code and VASP differed by 0.01 eV per atom on average in the coupling's effect on the formation energy.", "The hull is built from a list of measured and predicted phases of these elements, in the same method. Most of those were relaxed by a learned potential and then loosely by DFT, which in a few left the potential's cell as it was.", "A label such as Te1 counts that element's sites, in the structure's order.", "The formation energy is relative to bcc Cs, hcp Ho (taken without spin, though weak 5d moments would lower that metal by about 20 meV per atom in r²SCAN with 4f frozen), hcp Cd and trigonal Te.", "Our list of phases has no other structure of this formula, so none was compared.", "Ho is calculated as trivalent, with its 4f electrons held in the core, so their moment and levels are left out. Its PAW file is pslibrary's, regenerated with an added f projector that was set by agreement with VASP.", "Holding 4f in the core leaves false steps in formation energy from one lanthanide to the next. The energy above the hull mostly cancels these steps. A frozen 4f shell overstates the lanthanides' contraction. In our r²SCAN tests against measured cells, insulators' volumes were typically 2% too large with Pr or Nd and 1 to 2% too small with Dy to Tm, against 0.5% too large with Y, La or Lu.", "The gap in r²SCAN+rVV10 is typically 20 to 30% too narrow, by our tests.", "With spin–orbit coupling a gap in r²SCAN+rVV10 is usually too narrow, so it needn't be nearer the real one than the gap without.", "Its values with spin–orbit coupling are our DFT code's without it, plus the changes that VASP finds in r²SCAN, since our DFT code can't add it with our PAW files that hold 4f electrons in the core."], "values": {"formation_energy_eV_per_atom": -1.295, "energy_above_hull_meV_per_atom": 0, "band_gap_eV": 1.83, "gap_is_direct": false, "least_direct_gap_eV": 1.89, "density_g_per_cm3": 6.0, "volume_Å3_per_atom": 36.6, "magnetic_order_without_4f_moments": "none", "formation_energy_with_spin_orbit_eV_per_atom": -1.283, "band_gap_with_spin_orbit_eV": 1.58, "least_direct_gap_with_spin_orbit_eV": 1.63, "dimensions_of_bonding": 3, "is_polar": false, "nearest_neighbours_Å": {"Cd–Te": 2.78, "Ho–Te": 3.1, "Cs–Te": 3.82}, "neighbours": {"Cs": "8 Te (2 at 3.82, 4 at 3.92 and 2 at 4.03 Å)", "Ho": "6 Te (4 at 3.10 and 2 at 3.12 Å) [HoTe₆ octahedron, angles 86 to 94°]", "Cd": "4 Te (2 at 2.78 and 2 at 2.85 Å) [CdTe₄ tetrahedron, angles 104 to 120°]", "Te1": "2 Cd at 2.85 Å, 2 Ho at 3.12 Å and 2 Cs at 3.82 Å", "Te2": "1 Cd at 2.78 Å, 2 Ho at 3.10 Å and 3 Cs (2 at 3.92 and 1 at 4.03 Å)"}, "shortest_distances_of_other_pairs_Å": {"Ho–Cd": 3.75}, "lowest_mixture_of_other_formulas": [{"formula": "CsHoTe2", "space_group": "P6_3/mmc", "share_of_atoms": 0.667, "formation_energy_eV_per_atom": -1.654, "structure_is_by_analogy": true}, {"formula": "CdTe", "space_group": "F-43m", "share_of_atoms": 0.333, "formation_energy_eV_per_atom": -0.517, "structure_is_from": "the Materials Project"}], "energy_above_that_mixture_meV_per_atom": -20}, "measured": ["Measured at an unlisted temperature: a = 4.473 Å, b = 16.802 Å and c = 11.727 Å (Liu et al., Inorganic Chemistry, 2008; COD 4304173). The relaxed volume is 0.3% smaller. In the measured cell, the relaxed fractional coordinates put every atom within 0.02 Å of its measured place.", "Measured: density 5.977 g/cm³ (orthorhombic, X-ray density).", "Measured: density 5.977 g/cm³ (orthorhombic, calculated from X-ray cell).", "Measured: volume 36.72 Å³/atom (293 K, diffraction)."], "structure": {"cell": {"a": 4.476, "b": 16.729, "c": 11.731}, "sites": [["Cs", "4c", 0, 0.2512, 0.25], ["Ho", "4a", 0, 0, 0], ["Cd", "4c", 0, 0.5414, 0.25], ["Te", "4c", 0, 0.936, 0.25], ["Te", "8f", 0, 0.3758, 0.5442]], "relaxed_in": "r²SCAN+rVV10", "before_relaxation": {"source": "a measured one from the Crystallography Open Database", "space_group": "Cmcm", "cell": {"a": 4.473, "b": 16.802, "c": 11.727}, "sites": [["Cs", "4c", 0, 0.2522, 0.25], ["Ho", "4a", 0, 0, 0], ["Cd", "4c", 0, 0.5407, 0.25], ["Te", "4c", 0, 0.9361, 0.25], ["Te", "8f", 0, 0.3766, 0.5452]]}}, "notes_on_the_results": {"notes": ["Through its 6 Te, Ho shares edges with 2 Ho and 4 Cd, and corners with 2 Ho (Ho–Te–Ho 140°). Through its 4 Te, Cd shares edges with 4 Ho, and corners with 2 Cd (Cd–Te–Cd 104°). That count leaves out Cs.", "The relaxed crystal is itself among the listed phases, one from the Materials Project, and the Materials Project or the COD lists a sample in its space group.", "No moments survive from a start with parallel spins.", "The band gap is indirect, from Γ to the zone-boundary point k = (0, 1, 0). The least direct gap lies at Γ. Here k is in the reciprocal axes of the conventional cell.", "In VASP's r²SCAN, the gap with spin–orbit coupling is 1.62 eV, against 1.87 eV without it. Its band edges weren't searched for again with spin–orbit coupling, so its gap with that may be too wide."]}, "run_times": {"relaxation_and_ground_state": ["Our DFT code, r²SCAN+rVV10 single point (12 atoms, 24 k-points, spin-polarised): 20 s on 4 vCPUs (AMD EPYC).", "Our DFT code, r²SCAN+rVV10 relaxation, 2 runs (12 atoms): 12 s (120 k-points, 2 steps) and 15 s (24 k-points, 7 steps) on 16 vCPUs (AMD EPYC).", "Our DFT code, r²SCAN+rVV10 single point with band energies (12 atoms, 24 k-points, bands at 48 k-points): 13 s on 16 vCPUs (AMD EPYC).", "Our DFT code, r²SCAN+rVV10 single point with band energies (12 atoms, 24 k-points, bands at 8 k-points): 15 s on 4 vCPUs (AMD EPYC)."]}}